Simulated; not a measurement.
{"formula": "Rb5Hg2F12", "space_group": "C2/m", "property": "magnetic ordering temperature, exchange couplings and magnons", "method": {"name": "r²SCAN linear response, with a classical Monte Carlo", "program": "The DFT code and UppASD 6.0.2", "known_error": "Our tests had too few crystals with such spins to give its error, but a weak ferromagnet's temperature can be over ten times too high."}, "notes": ["These values belong to the calculated collinear order, which may well not be the real one, and another order would have others.", "The spins are turned slightly, with all the electrons free to relax, and the energy is mapped on E = −Σ J e·e over pairs of unit vectors, so a positive J favours parallel spins.", "The response is on a k-mesh of 245 points, with 202 empty bands and a smearing of 0.1 eV.", "The Curie–Weiss temperature is much rougher than an ordering temperature, and can have the wrong sign where couplings compete.", "An element's sites are numbered as they come in the structure.", "The values leave out spin–orbit coupling.", "The remaining notes are on the crystal's structure and ground state.", "Without a U, r²SCAN can turn an insulating oxide or halide with moments into a metal.", "r²SCAN can give a metal moments that are too large, or that the real one lacks, and can choose the wrong order."], "caution": "Some of these results are doubtful; see the notes after them.", "structure": {"cell": {"a": 13.373, "b": 7.28, "c": 7.936, "beta": 92.97}, "sites": [["Rb", "2a", 0, 0, 0], ["Rb", "4i", 0.2591, 0, 0.7374], ["Rb", "4i", 0.2786, 0, 0.2609], ["Hg", "4h", 0, 0.2488, 0.5], ["F", "4i", 0.0353, 0, 0.6787], ["F", "4i", 0.4877, 0, 0.3168], ["F", "8j", 0.1551, 0.2443, 0.4752], ["F", "8j", 0.1775, 0.2316, 0.0022]], "relaxed_in": "r²SCAN", "starting_structure": "a calculated one from the Alexandria database"}, "values": {"curie_temperature_K": null}, "ground_state": {"method": "r²SCAN", "program": "dft", "energy_above_hull_meV_per_atom": 72, "magnetic_order": "ferromagnetic", "kind_of_order_is_decided_in_this_method": false}, "notes_on_the_results": {"notes": ["None of the figures below is given as a value, since its spins lie on molecules or small clusters, whose atoms turn together, and the model takes each atom for a spin of its own.", "An oxide or a halide without a gap is often a false metal, whose couplings can be far from the real crystal's.", "In this calculation it is a metal. Its spins are F4 0.75 μB, with what they induce around them. The moments on Hg (0.15 μB) and F3 (0.10 μB) count as induced, and not as spins.", "The chief couplings in meV, each with the first atom's number of such neighbours: F4–F4 +363.6 (1 at 1.96 Å), −0.20 (1 at 3.37 Å), −0.09 (1 at 3.91 Å), +0.13 (2 at 4.12 Å), −0.15 (2 at 7.61 Å), 0.00 (2 at 7.61 Å).", "All of one atom's couplings add up to: F4 +363 meV. The model fades them out between 7 and 14 Å, and each sum is of the faded ones, though the chief couplings are given whole.", "This order isn't quite stable in the model, but cooling it in UppASD finds nothing that is lower by a thousandth of its energy.", "In a classical Monte Carlo (UppASD) it is disordered even at a twenty-fifth of the 1410 K of mean field, so no ordering temperature or magnons are given. Its couplings of over a twentieth of the strongest join the spins only into small groups. The Curie–Weiss temperature is +1410 K.", "The remaining notes are on the crystal's structure and ground state.", "The magnetic order is undecided, since the lowest states are too close to rank with confidence."]}, "run_times": {"this_property": ["r²SCAN single point (19 atoms, 48 k-points, spin-polarised, light settings): 13 s on 16 vCPUs (Intel Xeon).", "r²SCAN single point with exchange couplings (19 atoms, 245 k-points, spin-polarised): 76 min on 16 vCPUs (Intel Xeon).", "UppASD, classical Heisenberg Monte Carlo temperature scan with the model's ground state and spin waves (4 spins and 238 couplings per cell, supercells of some thousands of spins): 9 s on 16 vCPUs (AMD EPYC).", "Together these used 20 vCPU-hours."]}}